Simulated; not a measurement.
{"formula": "Ca2CoRu3Ge4", "space_group": "P-4m2", "property": "electron–phonon coupling and superconductivity", "method": {"name": "An attempt at harmonic phonons and their coupling to the electrons by linear response in r²SCAN, without spin–orbit coupling, and then at the isotropic Eliashberg equations, with an assumed μ* of 0.13, the conventional value (arXiv:cond-mat/9604124), which we take at the phonons' root mean square energy", "program": "dft", "known_error": "In our tests on 39 superconductors it gave 0.3 to 5.5 times the measured transition temperature, and typically 1.3 times, on 20 its λ was typically 1.5 times the value inferred from experiment, and a few metals that hardly superconduct, or don't, got transitions of up to 12 K."}, "notes": ["The remaining notes are on the crystal's structure and ground state.", "r²SCAN puts the magnetic metals Cr, Fe and Co too low in energy beside many of their compounds, so one that has been made can seem unstable, most of all where that element is among its competing phases."], "caution": "Some of these results are doubtful; see the notes after them.", "values": {"electron_phonon_coupling_lambda": null, "superconducting_temperature_K": null}, "structure": {"cell": {"a": 4.161, "c": 10.157}, "sites": [["Ca", "2g", 0, 0.5, 0.2486], ["Co", "1a", 0, 0, 0], ["Ru", "1b", 0.5, 0.5, 0], ["Ru", "1c", 0.5, 0.5, 0.5], ["Ru", "1d", 0, 0, 0.5], ["Ge", "2g", 0, 0.5, 0.6214], ["Ge", "2g", 0, 0.5, 0.8839]], "relaxed_in": "r²SCAN", "starting_structure": "a calculated one, made by putting other elements into a structure from the Materials Project or the Crystallography Open Database and relaxing it with the learned potential PET-OMat"}, "ground_state": {"method": "r²SCAN", "program": "dft", "energy_above_hull_meV_per_atom": 15, "magnetic_order": "antiferromagnetic"}, "notes_on_the_results": {"notes": ["No value is given. The ground state has moments, which a run in PBEsol didn't keep, and this calculation is of the crystal without them.", "The run's numbers follow all the same. They may be far off.", "The DFT code relaxed the crystal again in r²SCAN, where its volume is 0.1% smaller. Linear response gave its harmonic phonons and their coupling to the electrons, on a mesh that stands for a supercell 12 Å wide. The electrons' smearing of 0.4 eV, with which the phonons were calculated, can hide a weak charge-density wave. For the sums over the Fermi surface, the phonons and their coupling were interpolated onto a much denser mesh.", "Coupling: λ = 0.41, with 0.71 states per eV per atom at r²SCAN's Fermi level. The density of states is averaged over much less than 0.1 eV, and a mean over that range differs from it. The phonons that couple have a logarithmic mean of 16.7 meV and a root mean square of 20.4 meV, so λ⟨ω²⟩ = 170 meV². That product goes inversely as the mass of the atoms that move, so it weighs light atoms most, and compares the strength of scattering only between crystals of like masses. The highest phonon is 37.3 meV.", "Phonons under 16.0 meV give half of λ. By wavevector, the 45% of the zone that couples most strongly gives half. The three lowest of the 30 branches give 25%. By the atoms that move, Ca gives 0.06, Co gives 0.03, Ru gives 0.14 and Ge gives 0.17.", "Transition: the isotropic Eliashberg equations give 0.35 K with an assumed repulsion of μ* = 0.13 at the phonons' root mean square energy, 0.81 K with 0.10 and 0.12 K with 0.16. McMillan's formula gives 0.41 K, and Allen and Dynes's 0.42 K.", "The anisotropic equations, which let the gap vary over the Fermi surface as it can in a clean crystal, and follow the density of states away from the Fermi level, give 0.52 K. At a quarter of that temperature, the middle 90% of the states at the Fermi level have gaps of 0.025 to 0.092 meV, a spread of 90% of their mean. With a transition under 1 K, that spread is unsure, and isn't among the values.", "The coupling makes the electrons 1 + λ = 1.41 times as heavy, and with that their heat capacity over the temperature is γ = 23.68 mJ/(mol K²) per formula unit. The bands alone give a plasma energy of E = 3.3 eV and a Fermi speed of v = 0.32 × 10⁶ m/s, in the mean over directions. Without defects, the London penetration depth is then ħc√(1 + λ)/E = 72 nm. Mitrović's fit gives a superconducting gap of Δ = 0.0539 meV for the isotropic transition, and so a coherence length of ħv/(πΔ(1 + λ)) = 877 nm.", "With an eighth of the points on the mesh for the Fermi surface, λ comes out within 1%, and the transition within 0.1 K. The density of states on the mesh for the Fermi surface is 4% above the converged one, so λ is probably about as much too high. The figure that is given for the states at the Fermi level is the converged one, and not the mesh's. The phonons' own mesh wasn't refined. At q = (0, 0, 0.5), q = (0.5, 0, 0.5) and q = (0.5, 0.5, 0.5) in the reciprocal axes of the cell that is given, where a distortion would double the primitive cell, the phonons are merely interpolated, so an instability there could be missed.", "The Fermi level lies on a narrow peak, where the density of states is 33% above its mean over about 0.2 eV either way. The smeared phonons don't feel that peak, and scattering would wash it out, so λ may be too high. Spin fluctuations are left out, and if they are strong here they would lower the transition, or remove it.", "The remaining notes are on the crystal's structure and ground state.", "Only some starts reach its moments, and DFT often gives such a metal moments that the real one lacks, so this one's may not be real."]}, "run_times": {"this_property": ["r²SCAN single point, 2 runs (10 atoms): 19 s (64 k-points) and 64 s (486 k-points) on 4 vCPUs (Intel Xeon).", "r²SCAN relaxation (10 atoms, 256 k-points, 4 steps): 15 s on 16 vCPUs (Intel Xeon).", "r²SCAN DFPT electron–phonon coupling with its ground state, Boltzmann resistivity and Eliashberg equations (10 atoms, 216 k-points, 8-point q-mesh, 4,096-point fine k- and q-mesh): 33 min on 60 vCPUs (Intel Xeon).", "Together these used 33 vCPU-hours."]}}